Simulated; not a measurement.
{"formula": "NaSnF5", "space_group": "C2/c", "property": "refractive index and optical absorption", "method": {"name": "r²SCAN by independent particles, moved to HSE06's gap, without excitons, local fields, phonons or spin–orbit coupling", "program": "dft", "known_error": "In our tests on 54 crystals with direct gaps over 1.2 eV, it missed the refractive index measured below the gap by 3% on average, while Abbe numbers were about a quarter too high, and absorption near the edge was often only half the measured."}, "notes": ["The onsets rest on HSE06's gap, which is too narrow in such halides, and leave out excitons, which lower a real edge and so take back part of that error. In our tests on five, that gap lay from 1.5 eV under the measured edge of absorption to 0.3 above it.", "The remaining notes are on the crystal's structure and ground state.", "The gap of a halide in r²SCAN is typically 25 to 35% too narrow, by our tests."], "values": {"refractive_index_at_long_wavelengths": 1.38, "electronic_permittivity": 1.89, "refractive_index_at_589_nm": 1.38, "refractive_index_at_589_nm_by_polarisation": {"along c": 1.37, "perpendicular to the bc plane": 1.39, "along b": 1.39}, "birefringence_at_long_wavelengths": 0.019, "birefringence_at_589_nm": 0.02, "abbe_number": 82, "onset_of_direct_absorption_at_1_per_μm_eV": 7.47, "onset_above_band_gap_eV": 0.51, "onset_of_direct_absorption_at_10_per_μm_eV": 7.99, "direct_absorption_at_589_nm_per_μm": 0, "efficiency_of_an_ideal_solar_cell_0.5_μm_thick_by_direct_absorption_percent": 0.0}, "structure": {"cell": {"a": 9.179, "b": 6.64, "c": 7.994, "beta": 116.06}, "sites": [["Na", "4e", 0, 0.4789, 0.25], ["Sn", "4a", 0, 0, 0], ["F", "4e", 0, 0.0719, 0.25], ["F", "8f", 0.0214, 0.288, 0.9718], ["F", "8f", 0.2328, 0.0308, 0.6229]], "relaxed_in": "r²SCAN", "starting_structure": "a calculated one from the Alexandria database"}, "ground_state": {"method": "r²SCAN", "program": "dft", "energy_above_hull_meV_per_atom": 0, "magnetic_order": "none"}, "notes_on_the_results": {"notes": ["Every transition is moved up by 1.45 eV, which makes the least direct gap 6.96 eV, as in HSE06. That is also its band gap.", "The transition across r²SCAN's least direct gap, at Γ, is forbidden or nearly so: its Kane energy 2|p|²/m is under 0.01 eV. The first transition at that point whose mean Kane energy is 1 eV or more lies 1.91 eV higher.", "Direct absorption that is under 1 per μm, but can still matter in a thick piece, begins at the least direct gap of 6.96 eV.", "Some polarisation reaches 1 per μm at 7.42 eV, and at 7.58 eV all of them do, a spread of 0.16 eV. The first polarisation lies along b and the last at 10° from c, 90° apart.", "Up to 14 eV, the mean ε₂, smoothed by 0.1 eV, has peaks of 1.1 at 10.0 eV, 1.2 at 12.1 eV and 1.3 at 13.5 eV."]}, "run_times": {"this_property": ["HSE06 single point with band energies (14 atoms, 30 k-points, bands at 4 k-points): 11 s on 16 vCPUs (AMD EPYC).", "r²SCAN single point with independent-particle optics (14 atoms, 75 k-points, 107 bands, k·p interpolation between the k-points): 55 s on 4 vCPUs (Intel Xeon 6975P-C).", "r²SCAN single point with independent-particle optics (14 atoms, 75 k-points, 1 k-point for the optics, 31 empty bands): 12 s on 4 vCPUs (Intel Xeon 6975P-C).", "Together these used 7.4 vCPU-minutes."]}}